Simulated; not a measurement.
{"film": "amorphous In–Zn oxide (In:Zn = 5:1)", "defect": "an oxygen vacancy", "method": "Plane-wave PAW DFT in VASP 6.6.1, with the potentials In_d, Ga_d_GW, Zn, O and H, at 450 eV, in a periodic amorphous cell of about 72 metal atoms, made self-consistent at the one k-point (¼, ¼, ¼). Each run begins with a rough one in PBEsol, which in a charged cell gives a BRMIX warning, as it starts from neutral atoms. Every run is a single point at a structure that r²SCAN relaxed in our DFT code, in a cell that a learned potential had quenched. A defect's structure is a minimum from a search about one site. It needn't be the lowest there, nor its charge the stable one. The cell has one defect for about 100 O, and a uniform background cancels any charge. Its O are matched to the perfect film's by the least movement, which also names any vacant site, and a distance from the defect is from the nearest of that site and its H. r²SCAN and LAK are meta-GGAs, and HSE06 is a screened hybrid. A hyperfine coupling, as ESR or ENDOR sees it, is between the cell's one unpaired electron and a nucleus, with the atoms at rest, scalar relativity and no spin–orbit coupling. It has an isotropic (Fermi contact) part and a dipolar one, and its principal values include both. The core's polarisation is included for O, and left out for the metals. The nuclear g-factors are 5.586 for ¹H, −0.758 for ¹⁷O, 1.231 for ¹¹⁵In, 1.344 for ⁶⁹Ga and 0.350 for ⁶⁷Zn, from PySCF's table. An atom's spin is that within its own sphere, so the atoms' spins add up to less than one, and H's small sphere holds only about 37% of a neutral H atom's. The spread is the share of the atoms over which the spin lies, by the participation ratio of their spins' sizes. The pattern's standard deviation is that in field of all the ESR lines together, resolved splittings included, from the couplings of all the cell's In, Ga and H, taken as those isotopes, over all directions, at a g of 2 and in a much greater field. It isn't one line's width, and where one nucleus gives most of it, ESR may see separate lines. In, Ga and Zn count as bonded to O within 2.65, 2.35 and 2.5 Å, and to H within 2.45, 2.2 and 2.25, and H to O within 1.3.", "film's_making": "The film is modelled by 7 cubic, periodic and stoichiometric cells of 174 atoms, with no surface and no hydrogen of their own. A learned potential cooled each from a melt, at 30 K/ps from 1,900 to 700 K, at no pressure. Most compositions were cooled more slowly, but those like this one then tend to crystallise. 1 more of this film's cells was dropped for beginning to crystallise. r²SCAN relaxed the cells to zero pressure, though a cube keeps a shear stress of about 1 GPa, and aged them: it put a vacancy (neutral, and +2) or a proton at each O, or a hydride beside each metal atom, relaxed, undid that and relaxed again, and kept any form that was over 0.04 eV lower with no O–O or metal–metal bond. A wider search can still find lower ones. A sputtered or ALD film isn't made so, and its structure may differ.", "known_errors": "Such a form is almost never the stable one, and many sites have none. Of about 2,100, 99% lay over the mean of the two neighbouring charges in HSE06, and a neutral H atom by 1.7 to 3.2 eV. In eight small radicals in r²SCAN, each element's largest principal values were on average within 3% of those of PySCF with all electrons. In another, whose spin lies in a p orbital of O, r²SCAN's isotropic part there was 50% too large, and HSE06's 4%. At a Zn with spin in its d shell, the core's term that is left out can exceed the isotropic coupling. In six defects' cells in r²SCAN, four k-points moved the largest isotropic coupling by at most 3%, though in three the gap closed, so a larger cell, which wasn't tried, might not hold the electron so. LAK's and HSE06's values are at r²SCAN's structure, and would differ at their own. No second code has repeated a film.", "lab_check": "Against the largest principal values at ten nuclei, of interstitial Zn in ZnSe, H in CaF₂, muonium in MgO and the radicals ZnH, GaO and InO, HSE06's median miss was 5%, with eight within 30%, which passes our bars of 15% and three quarters. r²SCAN's was 5%, and LAK's 6%. But the only Ga and In among them, in GaO and InO, were 46 and 68% too small in HSE06, 30 and 44% in r²SCAN, and 10 and 12% in LAK. We found no measured coupling of a vacancy, or in a film.", "series": "Hyperfine couplings: oxygen vacancies in amorphous In–Zn oxide (In:Zn = 5:1)", "cell": {"name": "cell 1, site 140", "atoms_with_no_defect": "In60 Zn12 O102", "side_Å": 13.3, "film's_density_g/cm³": 6.63}, "charge": "+1", "metals_about_the_vacant_site_in_the_perfect_film": "In3Zn", "atoms_within_4_Å_of_the_defect_or_described_below,_by_their_numbers_in_this_cell,_xyz_in_Å": "the vacant site: 0.00 0.00 0.00; In 29: -0.50 -0.22 -1.65; Zn 67: 1.57 0.57 1.69; O 98: -2.18 0.99 -0.64; O 142: 1.55 0.62 -1.90; O 104: 0.02 1.86 1.85; In 37: -1.67 -2.02 0.80; O 159: 2.49 -0.99 0.83; In 13: -1.97 1.55 1.40; O 93: -0.14 -2.86 -0.40; In 55: 1.40 2.43 -0.80; O 83: -2.33 -0.38 2.07; O 157: -0.24 -2.09 2.51; O 121: 2.83 1.64 0.39; In 0: 1.90 -2.82 -0.12; O 127: -0.66 1.45 -3.19; O 134: -0.27 3.54 -0.46; O 152: -2.91 -1.93 -0.89; In 11: 3.47 -0.07 -0.95; O 163: -0.77 -1.52 -3.21; O 168: 1.39 0.02 3.55; O 136: 2.89 -1.94 -1.67; In 43: -2.09 2.96 -1.46; In 54: -0.99 -0.50 3.81; In 46: -0.50 -4.67 -1.37", "about_this_form": ["In r²SCAN this form's highest filled level lies over the conduction edge or within 0.6 eV of it, so in a larger cell the band may take its electrons."], "electrons": "one more than O²⁻, OH⁻, H⁻ and H₂ need", "energy_over_the_mean_of_the_two_neighbouring_charges'_forms_in_HSE06_in_dft,_which_is_positive_if_this_form_is_never_the_stable_one_eV": 0.6, "spin's_spread": {"r²SCAN": 0.067, "LAK": 0.054, "HSE06": 0.048}, "atom_with_the_most_spin_in_its_sphere": {"r²SCAN": "In 29", "LAK": "In 29", "HSE06": "In 29"}, "nuclei,_which_are_any_H_and_the_atoms_with_the_most_spin_or_contact_density": [{"nucleus": "¹¹⁵In of atom 29", "neighbours": "O at 2.05, 2.23, 2.27 and 2.30 Å; nearest metal In at 3.10 Å", "from_the_defect_Å": 1.74, "in_the_perfect_film": "O at 2.01, 2.13, 2.15, 2.15 and 2.20 Å; nearest metal In at 3.16 Å", "moved_from_there_Å": 1.31, "spin_in_s,_p_and_d": {"r²SCAN": "0.123 0.049 0.000", "LAK": "0.140 0.058 -0.004", "HSE06": "0.150 0.049 0.001"}, "isotropic_coupling_MHz": {"r²SCAN": 3878, "LAK": 4144, "HSE06": 4301}, "principal_values_MHz": {"r²SCAN": [3826, 3831, 3978], "LAK": [4081, 4088, 4263], "HSE06": [4244, 4249, 4412]}}, {"nucleus": "¹⁷O of atom 98", "neighbours_(and_how_many_O_each_metal_has)": "In at 2.13 Å (4 O), In at 2.13 Å (5 O), In at 2.30 Å (4 O), In at 2.45 Å (6 O)", "from_the_defect_Å": 2.48, "in_the_perfect_film": "In at 2.01 Å (4 O), In at 2.05 Å (6 O), In at 2.13 Å (6 O)", "moved_from_there_Å": 0.63, "spin_in_s,_p_and_d": {"r²SCAN": "0.011 0.048 0.000", "LAK": "0.012 0.054 0.000", "HSE06": "0.013 0.048 0.000"}, "isotropic_coupling_MHz": {"r²SCAN": -106, "LAK": -109, "HSE06": -120}, "principal_values_MHz": {"r²SCAN": [-96, -97, -125], "LAK": [-100, -100, -129], "HSE06": [-110, -110, -141]}}, {"nucleus": "¹⁷O of atom 142", "neighbours_(and_how_many_O_each_metal_has)": "In at 2.12 Å (4 O), In at 2.23 Å (4 O), In at 2.25 Å (6 O), In at 2.33 Å (6 O)", "from_the_defect_Å": 2.53, "in_the_perfect_film": "In at 2.12 Å (6 O), In at 2.15 Å (5 O), In at 2.16 Å (6 O), In at 2.22 Å (6 O)", "moved_from_there_Å": 0.44, "spin_in_s,_p_and_d": {"r²SCAN": "0.007 0.043 0.000", "LAK": "0.007 0.049 0.000", "HSE06": "0.008 0.045 0.000"}, "isotropic_coupling_MHz": {"r²SCAN": -63.5, "LAK": -67.7, "HSE06": -70.6}, "principal_values_MHz": {"r²SCAN": [-54.9, -55.3, -80.3], "LAK": [-58.9, -59.2, -85.1], "HSE06": [-60.9, -61.5, -89.5]}}, {"nucleus": "¹¹⁵In of atom 37", "neighbours": "O at 2.05, 2.09, 2.11, 2.18 and 2.23 Å; nearest metal In at 3.26 Å", "from_the_defect_Å": 2.74, "in_the_perfect_film": "O at 2.09, 2.12, 2.19, 2.20, 2.26 and 2.42 Å; nearest metal In at 3.21 Å", "moved_from_there_Å": 0.34, "spin_in_s,_p_and_d": {"r²SCAN": "0.009 0.005 0.003", "LAK": "0.008 0.004 0.004", "HSE06": "0.011 0.006 0.004"}, "isotropic_coupling_MHz": {"r²SCAN": 275, "LAK": 224, "HSE06": 294}, "principal_values_MHz": {"r²SCAN": [266, 267, 292], "LAK": [213, 215, 244], "HSE06": [284, 284, 315]}}, {"nucleus": "¹¹⁵In of atom 46", "neighbours": "O at 2.08, 2.11, 2.12, 2.22 and 2.24 Å; nearest metal In at 3.27 Å", "from_the_defect_Å": 4.89, "in_the_perfect_film": "O at 2.07, 2.11, 2.13, 2.21 and 2.26 Å; nearest metal In at 3.23 Å", "moved_from_there_Å": 0.12, "spin_in_s,_p_and_d": {"r²SCAN": "0.007 0.003 0.000", "LAK": "0.007 0.003 0.000", "HSE06": "0.007 0.003 0.000"}, "isotropic_coupling_MHz": {"r²SCAN": 211, "LAK": 186, "HSE06": 200}, "principal_values_MHz": {"r²SCAN": [208, 208, 217], "LAK": [182, 183, 193], "HSE06": [196, 197, 207]}}, {"nucleus": "¹¹⁵In of atom 13", "neighbours": "O at 2.01, 2.07, 2.08 and 2.13 Å; nearest metal In at 3.19 Å", "from_the_defect_Å": 2.87, "in_the_perfect_film": "O at 2.01, 2.04, 2.05 and 2.13 Å; nearest metal In at 3.10 Å", "moved_from_there_Å": 0.16, "spin_in_s,_p_and_d": {"r²SCAN": "0.006 -0.001 0.000", "LAK": "0.005 -0.002 0.000", "HSE06": "0.006 0.000 0.000"}, "isotropic_coupling_MHz": {"r²SCAN": 190, "LAK": 149, "HSE06": 183}, "principal_values_MHz": {"r²SCAN": [189, 190, 192], "LAK": [148, 149, 151], "HSE06": [181, 182, 185]}}], "ESR_pattern's_standard_deviation_mT": {"whole": {"r²SCAN": 401.7, "LAK": 427.6, "HSE06": 444.6}, "without_the_nucleus_that_adds_most": {"r²SCAN": 54.1, "LAK": 44.0, "HSE06": 52.7}}, "run_times": ["r²SCAN single point with spin, and hyperfine couplings, in VASP (173 atoms): 1,698 s on 16 vCPUs (AMD EPYC).", "LAK single point with spin, and hyperfine couplings, in VASP (173 atoms): 2,156 s on 16 vCPUs (Intel Xeon).", "HSE06 single point with spin, and hyperfine couplings, in VASP (173 atoms): 3,073 s on 32 vCPUs (AMD EPYC)."]}